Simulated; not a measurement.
{"formula": "Y2PdPtGa4", "space_group": "Amm2", "property": "orbital make-up of the electronic states", "method": {"name": "r²SCAN, with Löwdin's projections of the states", "program": "our DFT code", "known_error": "In our tests on 61 crystals, our DFT code and VASP agreed within 0.05 eV on a centre and 1 point on a share nine times in ten, but another choice of orbitals often changes a share by 10 to 60% of itself, and typically moves a centre by 0.1 eV, or by 0.3 for an early metal's d and 0.7 for a metal's p."}, "notes": ["Our DFT code projects the states on free atoms' orbitals, made orthogonal by Löwdin's method, and our own script averages over energy, so counts and shares are approximate.", "A shell's centre is the mean energy of the middle 80% of its filled states, over all its element's atoms, and its marks are the means around their 10% and 90% points. Its count includes its share of the bonds, so a formally empty shell has one too.", "Energies are from the Fermi level, and states are counted down to −12 eV, or −17 for Y 4d, Ga 4s and Ga 4p. A shell may have gaps between its marks, so its centre is a mean and needn't be a level. Weight in a distant band can pull a mark far out, and the centre too.", "Densities of states are of both spins, and are converged to about 5%, except beside narrow peaks and in dips. Those at the Fermi level are averaged over about 0.1 eV, so beside a steep edge they take in its tail.", "The rest of the states lies in shells that aren't named, such as most elements' outer s, or in no orbital, as between the atoms. Most metals' empty p shells aren't projected on, so their neighbours' counts and shares take in part of that weight.", "The d shell of Y is wide enough to take in part of the neighbours' states, so its weight in the filled states and at the Fermi level can be too high.", "These states are calculated without spin–orbit coupling, which would split Pt 5d."], "values": {"filled_shells": {"Y 4d": {"electrons_per_atom": 2.1, "centre_eV": -2.61, "lower_mark_eV": -7.0, "upper_mark_eV": -0.3}, "Pd 4d": {"electrons_per_atom": 9.2, "centre_eV": -3.56, "lower_mark_eV": -4.8, "upper_mark_eV": -2.2}, "Pt 5d": {"electrons_per_atom": 8.9, "centre_eV": -3.68, "lower_mark_eV": -5.1, "upper_mark_eV": -2.0}, "Ga 4s": {"electrons_per_atom": 1.1, "centre_eV": -6.78, "lower_mark_eV": -9.2, "upper_mark_eV": -2.1}, "Ga 4p": {"electrons_per_atom": 2.2, "centre_eV": -3.02, "lower_mark_eV": -7.2, "upper_mark_eV": -0.5}}, "states_at_the_fermi_level_per_eV_per_atom": 0.36, "mean_states_per_eV_per_atom_in_ranges_from_the_fermi_level": {"−1.5 to 0 eV": 0.54, "−0.3 to 0 eV": 0.43, "0 to 0.3 eV": 0.29, "0 to 1.5 eV": 0.3}, "shares_at_the_fermi_level_percent": {"Y 4d": 42, "Ga 4p": 36, "Pt 5d": 7, "Pd 4d": 5, "Ga 4s": 4, "the rest": 6}, "states_at_the_fermi_level_per_eV_per_atom_of_its_element": {"Y 4d": 0.61, "Pd 4d": 0.16, "Pt 5d": 0.2, "Ga 4s": 0.027, "Ga 4p": 0.26}}, "structure": {"cell": {"a": 6.597, "b": 4.384, "c": 10.131}, "sites": [["Y", "2a", 0, 0, 0], ["Y", "2b", 0.5, 0, 0.174], ["Pd", "2a", 0, 0, 0.2888], ["Pt", "2b", 0.5, 0, 0.8847], ["Ga", "4c", 0.195, 0, 0.7154], ["Ga", "4c", 0.3033, 0, 0.4573]], "relaxed_in": "r²SCAN", "starting_structure": "a calculated one from the Open Quantum Materials Database"}, "ground_state": {"method": "r²SCAN", "program": "our DFT code", "energy_above_hull_meV_per_atom": 2, "magnetic_order": "none"}, "notes_on_the_results": {"notes": ["Within 1.5 eV of the Fermi level the density of states, per eV and atom and averaged over about 0.1 eV, is highest (0.69) at −1.25 eV. It stays above half of that from −1.58 to +0.03 eV, which reaches beyond those 1.5 eV. Within 1.5 eV of the Fermi level it is lowest (0.16) at +0.70 eV."]}, "run_times": {"this_property": ["Our DFT code, r²SCAN single point with density of states (8 atoms, 486 k-points, 2,560-point k-mesh for the density of states): 45 s on 16 vCPUs (AMD EPYC)."]}}